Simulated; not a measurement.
{"formula": "PaMoO5", "space_group": "C2/c", "property": "electric field gradients and quadrupole couplings", "method": {"name": "r²SCAN", "program": "dft", "known_error": "In our tests on 74 crystals, none a known magnet or with a U, 83 quadrupole couplings lay typically 10% from the measured ones, but small ones can be far off, and in four salts with nearly degenerate d orbitals Fe's Mössbauer splittings were mostly 1.6 to 3 times too large."}, "notes": ["The gradients are for atoms at rest. Vzz is the tensor's principal value of largest size. A coupling is the size of eQVzz/h, for the isotope's tabulated quadrupole moment Q (Stone, IAEA, INDC(NDS)-0833, 2021). A site's number counts its element's sites in the structure's order.", "Spin–orbit coupling is left out, which can move the gradients at and beside Pa. In our tests it moved some heavy elements' by next to nothing, and Bi's in Bi₂Se₃ by over half.", "The remaining notes are on the crystal's structure and ground state.", "Few compounds of Pa have been made, so a missing competing phase is likelier than usual.", "r²SCAN can choose the wrong magnetic order, or give one to a crystal that really has none."], "caution": "Some of these results are doubtful; see the notes after them.", "structure": {"cell": {"a": 8.813, "b": 6.427, "c": 7.574, "beta": 115.43}, "sites": [["Pa", "4e", 0, 0.4536, 0.25], ["Mo", "4a", 0, 0, 0], ["O", "4e", 0, 0.0676, 0.25], ["O", "8f", 0.0122, 0.2977, 0.9687], ["O", "8f", 0.2453, 0.025, 0.626]], "relaxed_in": "r²SCAN", "starting_structure": "a calculated one from the Alexandria database"}, "values": {"sites": {"Pa": {"Vzz_1e21_V_per_m2": null}, "Mo": {"Vzz_1e21_V_per_m2": -6.1, "asymmetry": 0.82, "isotope": "95Mo", "quadrupole_coupling_size_MHz": 3.24, "highest_NQR_line_MHz": 0.883}, "O1": {"Vzz_1e21_V_per_m2": 3.09, "asymmetry": 0.86, "isotope": "17O", "quadrupole_coupling_size_MHz": 1.91, "highest_NQR_line_MHz": 0.518}, "O2": {"Vzz_1e21_V_per_m2": -1.64, "asymmetry": 0.68, "isotope": "17O", "quadrupole_coupling_size_MHz": 1.01, "highest_NQR_line_MHz": 0.282}, "O3": {"Vzz_1e21_V_per_m2": 2.87, "asymmetry": 0.34, "Vzz_axis": "along its bonds to Mo and Pa", "isotope": "17O", "quadrupole_coupling_size_MHz": 1.78, "highest_NQR_line_MHz": 0.522}}}, "ground_state": {"method": "r²SCAN", "program": "dft", "energy_above_hull_meV_per_atom": 57, "magnetic_order": "antiferromagnetic"}, "notes_on_the_results": {"notes": ["In 10²¹ V/m², Vzz comes out as +37.0 (asymmetry 0.39) at Pa. That isn't given as a value, since the f shell may be partly filled, and this calculation can't be relied on for which of its orbitals are filled.", "By Löwdin's projections, O1's p orbital along the axis of Vzz holds 1.58 electrons, and the two across it 1.65 each on average; O2's p orbital along the axis of Vzz holds 1.64 electrons, and the two across it 1.59 each on average; O3's p orbital along the axis of Vzz holds 1.52 electrons, and the two across it 1.62 each on average. These counts move charge from anions to cations, so they compare only between sites with like neighbours, and to about 0.03 electron. In our tests an imbalance of under 0.2 electron followed the gradient poorly.", "The gradients are those of the magnetic state, whose order, uneven filling of the orbitals or slight distortion can give a site a gradient or an asymmetry that the structure's symmetry forbids. Where it makes a site's atoms differ, the largest is given. Vzz runs from −2.10 to +3.09 at O1, from −1.64 to −1.59 at O2, from +2.72 to +2.87 at O3 and from +20.8 to +37.0 at Pa. An NQR line leaves out the hyperfine field of that order, which would split it.", "Where the asymmetry is near 1, Vzz's sign and axis say little.", "The remaining notes are on the crystal's structure and ground state.", "The crystal lies 57 meV per atom above another structure of this formula, one built by analogy with a form of UNbO₅, in space group Pcca.", "In its magnetic order, a distortion shifts atoms by up to 0.05 Å, which is averaged out in the structure that is given.", "Without a U, the gap in r²SCAN of a compound with moments on an open d shell can be several times too narrow."]}, "run_times": {"this_property": ["r²SCAN single point with electric field gradients (28 atoms, 288 k-points, spin-polarised): 2.3 min on 16 vCPUs (AMD EPYC).", "r²SCAN single point (28 atoms, 288 k-points, spin-polarised): 2.6 min on 16 vCPUs (AMD EPYC).", "Together these used 78 vCPU-minutes."]}}